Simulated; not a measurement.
{"material": "amorphous Ho₂O₃ on Ge₇Sn", "family": "amorphous insulators on silicon, germanium and other cubic channels", "design": {"channel": "Ge7Sn", "host": "Ho", "guest": null, "share": 0.3, "nitrogen": 0}, "what": "one periodic stack of amorphous Ho₂O₃ and Ge₇Sn(001), with two interfaces", "formula": "Ho50Sn12Ge76O91", "method": "A stack is periodic, with two abrupt interfaces on Ge₇Sn(001), and has no native oxide, interlayer, hydrogen or fixed charge. The insulator has just enough extra anions to take the electrons of the faces' cut bonds. The channel is an unstrained, ordered cell of eight atoms, and not a random alloy. The insulator was melted and quenched between the faces by the learned potential PET-MAD, with every mass set to 25 u, under restraints that keep the channel whole, its back bonds free of anions, the anions apart and the film unpolarised. Then r²SCAN relaxed it for up to about eight steps at one k-point, with the channel's inner planes held, and lined up the two sides by the potentials at their atoms. The insulator's edges are medians over 6 cells of the glass alone, which PET-MAD quenched and r²SCAN relaxed. They are from PBE0 with 1/ε∞ of exact exchange, in one snapshot of PET-MAD's zero-point and 300 K vibrations. The channel's edges are HSE06's at r²SCAN's lattice, with the valence edge raised as spin–orbit coupling raises r²SCAN's. The code is our DFT code, but for the channel's lattice and spin–orbit shift and the glass's ε∞, which are VASP's.", "check_against_measurements": {"summary": "This method failed its check, against internal photoemission from one group on 12 channels and photoemission from seven groups on silicon. Between channels, a change in the insulator's conduction edge over the channel's valence edge was 0.68 eV off (root mean square), where 0.5 was allowed and predicting no change gives 0.70. A change of insulator was 0.69 eV off for electrons, against 0.64, and 0.87 for holes, against 0.92. Without silica, both were about twice as far off as predicting no change. Against internal photoemission, the conduction edges of insulators other than silica lay 0.5 eV too low on silicon, on average, and 0.5 eV too high on germanium. Barriers for holes were 0.7 eV too high on average, and Al₂O₃'s and HfO₂'s on silicon 0.9 to 2.3 eV too high. Nine of the alloy channels weren't compared, SiGe among them. The channel's gap, which the barrier for electrons subtracts, is unchecked, as are the density, the permittivity and the bonds.", "properties": {}}, "known_limit": "Where our DFT code holds a lanthanide's 4f shell in the core, it uses pslibrary's PAW files with an added f projector. That projector was set by agreement with VASP, so a repeat in VASP isn't wholly independent.", "caveats": ["The potential feels no long-range field, and it sets where the ions near the interface end up, and so the interface's dipole. Melting eight pairs again in r²SCAN moved their mean barriers by up to 0.7 eV, and the standard errors leave that out.", "A stack has a gap if r²SCAN gives it over 0.3 eV at its one k-point. The others are averaged in, and the mean is unsound if they are the majority.", "The learned potential treated Ho as Y. DFT has Ho with its 4f shell in the core, so the edges leave out any 4f levels.", "By our own rule, a cell is partly crystallised if its cations' strongest Bragg peak is over half a perfect crystal's. Glassy ones have 0.15 to 0.4 of it, and some lie between.", "The hybrid's gaps of these glasses can miss those of real films by about 2 eV either way. Silica's is 9.9 eV against a measured 8.9 (Afanas'ev and Stesmans, 2000)."], "caution": "Some of these results are doubtful; see the notes after them.", "this_stack": {"electron_barrier_ev": 2.272, "hole_barrier_ev": 2.953, "r2scan_gap_at_one_k_point_ev": 0.388}, "mean_of_all_stacks": {"electron_barrier_ev": 2.734, "hole_barrier_ev": 2.49, "percent_with_a_gap": 100.0}, "partly_crystallised": false, "strongest_bragg_peak_of_the_cations": 0.235, "mean_atom_of_the_channel_faces": {"bonds_to_insulator_anions": 2.25, "bonds_to_insulator_cations": 0.062, "bonds_along_the_face": 0.0, "share_with_under_four_bonds": 0.0}, "largest_force_left_ev_angstrom": 0.179, "quench_ps": 13.8, "structure_from_learned_potential": {"lattice_angstrom": [[11.592, 0.0, 0.0], [0.0, 11.592, 0.0], [0.0, 0.0, 32.175]], "sites_fractional": [["Ge", 0.9717, 0.9817, 0.4543], ["Ge", 0.263, 0.2729, 0.4469], ["Ge", 0.0266, 0.5185, 0.4596], ["Ge", 0.2114, 0.7532, 0.4643], ["Ge", 0.5459, 0.0251, 0.4604], ["Ge", 0.7311, 0.247, 0.4585], ["Ge", 0.4808, 0.4632, 0.4586], ["Ge", 0.7699, 0.7761, 0.4587], ["Ge", 0.1269, 0.3881, 0.4047], ["Sn", 0.3874, 0.1173, 0.4088], ["Ge", 0.1163, 0.8741, 0.4092], ["Sn", 0.3746, 0.6369, 0.4186], ["Ge", 0.6158, 0.368, 0.408], ["Sn", 0.8689, 0.1341, 0.4071], ["Ge", 0.6374, 0.8845, 0.4105], ["Sn", 0.8753, 0.6264, 0.4082], ["Ge", 0.007, 0.2585, 0.361], ["Ge", 0.2448, 0.9948, 0.363], ["Ge", 0.0026, 0.7542, 0.3602], ["Ge", 0.2558, 0.5089, 0.3625], ["Ge", 0.5028, 0.2504, 0.3596], ["Ge", 0.7481, 0.9992, 0.3601], ["Ge", 0.5058, 0.7581, 0.3661], ["Ge", 0.742, 0.4934, 0.3628], ["Ge", 0.125, 0.125, 0.3167], ["Ge", 0.375, 0.375, 0.3167], ["Ge", 0.125, 0.625, 0.3167], ["Ge", 0.375, 0.875, 0.3167], ["Ge", 0.625, 0.125, 0.3167], ["Ge", 0.875, 0.375, 0.3167], ["Ge", 0.625, 0.625, 0.3167], ["Ge", 0.875, 0.875, 0.3167], ["Ge", 0.0041, 0.9959, 0.2732], ["Ge", 0.2459, 0.2541, 0.2732], ["Ge", 0.0041, 0.4959, 0.2732], ["Ge", 0.2459, 0.7541, 0.2732], ["Ge", 0.5041, 0.9959, 0.2732], ["Ge", 0.7459, 0.2541, 0.2732], ["Ge", 0.5041, 0.4959, 0.2732], ["Ge", 0.7459, 0.7541, 0.2732], ["Ge", 0.125, 0.375, 0.2267], ["Sn", 0.375, 0.125, 0.2267], ["Ge", 0.125, 0.875, 0.2267], ["Sn", 0.375, 0.625, 0.2267], ["Ge", 0.625, 0.375, 0.2267], ["Sn", 0.875, 0.125, 0.2267], ["Ge", 0.625, 0.875, 0.2267], ["Sn", 0.875, 0.625, 0.2267], ["Ge", 0.0041, 0.2541, 0.1801], ["Ge", 0.2459, 0.9959, 0.1801], ["Ge", 0.0041, 0.7541, 0.1801], ["Ge", 0.2459, 0.4959, 0.1801], ["Ge", 0.5041, 0.2541, 0.1801], ["Ge", 0.7459, 0.9959, 0.1801], ["Ge", 0.5041, 0.7541, 0.1801], ["Ge", 0.7459, 0.4959, 0.1801], ["Ge", 0.125, 0.125, 0.1366], ["Ge", 0.375, 0.375, 0.1366], ["Ge", 0.125, 0.625, 0.1366], ["Ge", 0.375, 0.875, 0.1366], ["Ge", 0.625, 0.125, 0.1366], ["Ge", 0.875, 0.375, 0.1366], ["Ge", 0.625, 0.625, 0.1366], ["Ge", 0.875, 0.875, 0.1366], ["Ge", 0.0057, 0.9942, 0.091], ["Ge", 0.2407, 0.2579, 0.091], ["Ge", 0.0091, 0.4901, 0.0948], ["Ge", 0.2511, 0.7547, 0.0913], ["Ge", 0.4987, 0.9977, 0.0904], ["Ge", 0.7522, 0.247, 0.0943], ["Ge", 0.5044, 0.4962, 0.0916], ["Ge", 0.7452, 0.755, 0.0915], ["Ge", 0.1072, 0.365, 0.0435], ["Sn", 0.3627, 0.1252, 0.0416], ["Ge", 0.1465, 0.8921, 0.0452], ["Sn", 0.3927, 0.6367, 0.0414], ["Ge", 0.6254, 0.3605, 0.051], ["Sn", 0.887, 0.1408, 0.0421], ["Ge", 0.6278, 0.8826, 0.0443], ["Sn", 0.8765, 0.6138, 0.0498], ["Ge", 0.9775, 0.2537, 0.9745], ["Ge", 0.2278, 0.0564, 0.977], ["Ge", 0.0307, 0.7365, 0.0109], ["Ge", 0.2305, 0.5137, 0.0052], ["Ge", 0.5214, 0.2436, 0.9974], ["Ge", 0.7216, 0.0272, 0.9972], ["Ge", 0.5178, 0.7798, 0.9879], ["Ge", 0.7566, 0.4628, 0.0062], ["O", 0.7038, 0.7896, 0.6259], ["Ho", 0.3092, 0.3071, 0.5461], ["Ho", 0.5813, 0.1352, 0.575], ["Ho", 0.5686, 0.2971, 0.8625], ["O", 0.3741, 0.9197, 0.7745], ["O", 0.9011, 0.5544, 0.9156], ["O", 0.4266, 0.6617, 0.8914], ["O", 0.9217, 0.7382, 0.6794], ["Ho", 0.8142, 0.2667, 0.7997], ["Ho", 0.5717, 0.4609, 0.615], ["O", 0.8132, 0.32, 0.4965], ["O", 0.4716, 0.8588, 0.5956], ["O", 0.1421, 0.8977, 0.7344], ["O", 0.1769, 0.6324, 0.5859], ["O", 0.672, 0.5467, 0.9714], ["Ho", 0.228, 0.7852, 0.786], ["O", 0.5018, 0.3154, 0.9494], ["O", 0.5767, 0.6436, 0.7073], ["O", 0.2759, 0.4812, 0.953], ["O", 0.2421, 0.3968, 0.683], ["O", 0.971, 0.9697, 0.8897], ["O", 0.5862, 0.0593, 0.8768], ["O", 0.6999, 0.7184, 0.5023], ["O", 0.1326, 0.6341, 0.9858], ["Ho", 0.5649, 0.0455, 0.6939], ["O", 0.5645, 0.4726, 0.503], ["Ho", 0.5124, 0.506, 0.9288], ["O", 0.1847, 0.1418, 0.7587], ["O", 0.9448, 0.7859, 0.9673], ["Ho", 0.2904, 0.7832, 0.9141], ["O", 0.7716, 0.7431, 0.8765], ["O", 0.2174, 0.1365, 0.6649], ["Ho", 0.7539, 0.55, 0.8286], ["O", 0.576, 0.6418, 0.8208], ["Ho", 0.0809, 0.1276, 0.6139], ["O", 0.3847, 0.4139, 0.7774], ["Ho", 0.6807, 0.486, 0.7114], ["O", 0.3588, 0.9322, 0.8767], ["O", 0.1996, 0.8617, 0.6377], ["O", 0.1499, 0.4433, 0.8726], ["O", 0.448, 0.2063, 0.8157], ["O", 0.965, 0.961, 0.6092], ["O", 0.6185, 0.0973, 0.763], ["O", 0.635, 0.1406, 0.4844], ["O", 0.4162, 0.8741, 0.9619], ["O", 0.9009, 0.1752, 0.9329], ["Ho", 0.7903, 0.6864, 0.941], ["Ho", 0.1195, 0.8271, 0.5796], ["O", 0.1394, 0.2678, 0.5712], ["O", 0.462, 0.6102, 0.6248], ["O", 0.661, 0.4636, 0.8892], ["Ho", 0.085, 0.555, 0.922], ["O", 0.8473, 0.0768, 0.8157], ["O", 0.3037, 0.1328, 0.9338], ["O", 0.1203, 0.9136, 0.8241], ["O", 0.4219, 0.1642, 0.7197], ["Ho", 0.0173, 0.022, 0.7725], ["Ho", 0.289, 0.0176, 0.722], ["Ho", 0.0359, 0.5706, 0.5475], ["O", 0.8932, 0.4065, 0.8352], ["O", 0.6427, 0.3722, 0.807], ["O", 0.5278, 0.3799, 0.6853], ["O", 0.0886, 0.125, 0.977], ["Ho", 0.7932, 0.0706, 0.8844], ["Ho", 0.3488, 0.9772, 0.6206], ["O", 0.9531, 0.7254, 0.5748], ["Ho", 0.5256, 0.7602, 0.6574], ["Ho", 0.3806, 0.2708, 0.6628], ["Ho", 0.8195, 0.908, 0.6635], ["Ho", 0.0182, 0.2483, 0.5178], ["Ho", 0.2941, 0.0237, 0.5147], ["O", 0.388, 0.3818, 0.6025], ["O", 0.1008, 0.6547, 0.7477], ["O", 0.97, 0.2472, 0.6589], ["Ho", 0.9158, 0.6961, 0.7525], ["O", 0.3775, 0.6701, 0.7677], ["O", 0.7495, 0.2415, 0.8687], ["O", 0.2009, 0.1969, 0.8581], ["O", 0.1202, 0.7257, 0.8939], ["O", 0.6771, 0.5968, 0.5773], ["O", 0.7737, 0.966, 0.9495], ["Ho", 0.9734, 0.9745, 0.9548], ["O", 0.8666, 0.8873, 0.4813], ["O", 0.3613, 0.3679, 0.4774], ["O", 0.7267, 0.0784, 0.6589], ["O", 0.9371, 0.6369, 0.8195], ["O", 0.2039, 0.0096, 0.5731], ["O", 0.0543, 0.3521, 0.942], ["Ho", 0.5412, 0.7472, 0.7615], ["Ho", 0.268, 0.2688, 0.8008], ["Ho", 0.2499, 0.3234, 0.9093], ["O", 0.6928, 0.9812, 0.5609], ["O", 0.9053, 0.8535, 0.7885], ["O", 0.6101, 0.8767, 0.8119], ["Ho", 0.8463, 0.3713, 0.9046], ["O", 0.1158, 0.6392, 0.4809], ["O", 0.2077, 0.1965, 0.4917], ["Ho", 0.5354, 0.2852, 0.7567], ["O", 0.6631, 0.3033, 0.5872], ["O", 0.8939, 0.4761, 0.5764], ["O", 0.4805, 0.1196, 0.633], ["O", 0.5964, 0.1105, 0.9766], ["Ho", 0.748, 0.9569, 0.7727], ["O", 0.6035, 0.7505, 0.9424], ["O", 0.423, 0.9192, 0.6819], ["O", 0.6587, 0.8803, 0.715], ["O", 0.8341, 0.3601, 0.9756], ["O", 0.2598, 0.6448, 0.6833], ["O", 0.1764, 0.94, 0.9426], ["O", 0.9577, 0.2118, 0.7526], ["Ho", 0.8405, 0.3251, 0.6086], ["Ho", 0.5861, 0.7716, 0.8694], ["Ho", 0.8268, 0.6386, 0.6182], ["O", 0.4109, 0.4063, 0.8775], ["Ho", 0.8736, 0.9976, 0.5518], ["O", 0.0057, 0.0546, 0.5018], ["Ho", 0.4657, 0.0325, 0.926], ["O", 0.1438, 0.3916, 0.7667], ["O", 0.9156, 0.1777, 0.5705], ["O", 0.7563, 0.4752, 0.6499], ["Ho", 0.6197, 0.8047, 0.5613], ["Ho", 0.9699, 0.7984, 0.8533], ["O", 0.4739, 0.9544, 0.501], ["O", 0.9052, 0.5637, 0.4923], ["Ho", 0.2907, 0.545, 0.6295], ["O", 0.08, 0.4219, 0.5007], ["Ho", 0.7421, 0.5141, 0.5211], ["Ho", 0.8358, 0.181, 0.7015], ["Ho", 0.1192, 0.764, 0.6864], ["Ho", 0.2639, 0.5288, 0.7371], ["Ho", 0.3966, 0.5536, 0.8285], ["Ho", 0.4864, 0.0225, 0.8142], ["O", 0.2125, 0.8418, 0.5095], ["O", 0.7282, 0.3051, 0.7339], ["O", 0.8843, 0.0014, 0.7209], ["O", 0.7733, 0.5792, 0.7607], ["Ho", 0.1733, 0.0228, 0.876], ["O", 0.2218, 0.6161, 0.8194], ["Ho", 0.1105, 0.2714, 0.7125], ["Ho", 0.0678, 0.502, 0.8164], ["O", 0.4033, 0.1504, 0.5492]]}, "structure_after_r2scan": {"lattice_angstrom": [[11.592, 0.0, 0.0], [0.0, 11.592, 0.0], [0.0, 0.0, 32.175]], "sites_fractional": [["Ge", 0.9698, 0.9838, 0.4536], ["Ge", 0.2758, 0.2651, 0.4488], ["Ge", 0.0203, 0.5138, 0.4622], ["Ge", 0.2101, 0.7477, 0.4629], ["Ge", 0.55, 0.0147, 0.4589], ["Ge", 0.7177, 0.2543, 0.4558], ["Ge", 0.4744, 0.4664, 0.4568], ["Ge", 0.772, 0.777, 0.458], ["Ge", 0.1293, 0.3837, 0.409], ["Sn", 0.3879, 0.1082, 0.4087], ["Ge", 0.1104, 0.8698, 0.4098], ["Sn", 0.3699, 0.6359, 0.4166], ["Ge", 0.6064, 0.3703, 0.4057], ["Sn", 0.8686, 0.1413, 0.4087], ["Ge", 0.6418, 0.8816, 0.4088], ["Sn", 0.877, 0.6197, 0.4104], ["Ge", 0.0103, 0.2593, 0.3614], ["Ge", 0.2407, 0.9906, 0.3628], ["Ge", 0.9977, 0.7498, 0.3603], ["Ge", 0.252, 0.5035, 0.3624], ["Ge", 0.4994, 0.2466, 0.3587], ["Ge", 0.7515, 0.0026, 0.3601], ["Ge", 0.5063, 0.7572, 0.3647], ["Ge", 0.7402, 0.4941, 0.3623], ["Ge", 0.125, 0.125, 0.3167], ["Ge", 0.375, 0.375, 0.3167], ["Ge", 0.125, 0.625, 0.3167], ["Ge", 0.375, 0.875, 0.3167], ["Ge", 0.625, 0.125, 0.3167], ["Ge", 0.875, 0.375, 0.3167], ["Ge", 0.625, 0.625, 0.3167], ["Ge", 0.875, 0.875, 0.3167], ["Ge", 0.0041, 0.9959, 0.2732], ["Ge", 0.2459, 0.2541, 0.2732], ["Ge", 0.0041, 0.4959, 0.2732], ["Ge", 0.2459, 0.7541, 0.2732], ["Ge", 0.5041, 0.9959, 0.2732], ["Ge", 0.7459, 0.2541, 0.2732], ["Ge", 0.5041, 0.4959, 0.2732], ["Ge", 0.7459, 0.7541, 0.2732], ["Ge", 0.125, 0.375, 0.2267], ["Sn", 0.375, 0.125, 0.2267], ["Ge", 0.125, 0.875, 0.2267], ["Sn", 0.375, 0.625, 0.2267], ["Ge", 0.625, 0.375, 0.2267], ["Sn", 0.875, 0.125, 0.2267], ["Ge", 0.625, 0.875, 0.2267], ["Sn", 0.875, 0.625, 0.2267], ["Ge", 0.0041, 0.2541, 0.1801], ["Ge", 0.2459, 0.9959, 0.1801], ["Ge", 0.0041, 0.7541, 0.1801], ["Ge", 0.2459, 0.4959, 0.1801], ["Ge", 0.5041, 0.2541, 0.1801], ["Ge", 0.7459, 0.9959, 0.1801], ["Ge", 0.5041, 0.7541, 0.1801], ["Ge", 0.7459, 0.4959, 0.1801], ["Ge", 0.125, 0.125, 0.1366], ["Ge", 0.375, 0.375, 0.1366], ["Ge", 0.125, 0.625, 0.1366], ["Ge", 0.375, 0.875, 0.1366], ["Ge", 0.625, 0.125, 0.1366], ["Ge", 0.875, 0.375, 0.1366], ["Ge", 0.625, 0.625, 0.1366], ["Ge", 0.875, 0.875, 0.1366], ["Ge", 0.005, 0.9942, 0.0901], ["Ge", 0.2408, 0.2578, 0.0907], ["Ge", 0.0088, 0.4901, 0.0948], ["Ge", 0.2515, 0.7556, 0.0901], ["Ge", 0.4969, 0.9976, 0.0892], ["Ge", 0.7516, 0.248, 0.094], ["Ge", 0.5037, 0.4971, 0.0912], ["Ge", 0.7452, 0.7535, 0.0909], ["Ge", 0.1054, 0.3627, 0.0435], ["Sn", 0.3637, 0.1285, 0.0389], ["Ge", 0.1427, 0.8898, 0.0432], ["Sn", 0.3894, 0.6318, 0.0387], ["Ge", 0.6247, 0.3614, 0.0505], ["Sn", 0.8826, 0.1385, 0.0405], ["Ge", 0.6258, 0.8807, 0.0428], ["Sn", 0.8751, 0.6109, 0.0484], ["Ge", 0.9716, 0.2467, 0.9732], ["Ge", 0.2279, 0.054, 0.9748], ["Ge", 0.0278, 0.7333, 0.0094], ["Ge", 0.2252, 0.5087, 0.0048], ["Ge", 0.524, 0.2447, 0.995], ["Ge", 0.719, 0.026, 0.9954], ["Ge", 0.5196, 0.7739, 0.9864], ["Ge", 0.7567, 0.459, 0.0049], ["O", 0.7033, 0.7846, 0.6215], ["Ho", 0.3404, 0.2887, 0.5508], ["Ho", 0.6028, 0.1253, 0.5941], ["Ho", 0.5743, 0.3115, 0.8602], ["O", 0.3556, 0.9374, 0.7778], ["O", 0.9002, 0.5479, 0.9131], ["O", 0.4263, 0.6654, 0.8893], ["O", 0.9207, 0.7365, 0.6791], ["Ho", 0.8169, 0.2584, 0.7992], ["Ho", 0.5852, 0.459, 0.6192], ["O", 0.7694, 0.3418, 0.4954], ["O", 0.4754, 0.8728, 0.5962], ["O", 0.1406, 0.8909, 0.733], ["O", 0.1947, 0.6319, 0.5843], ["O", 0.6769, 0.5458, 0.9699], ["Ho", 0.2328, 0.7852, 0.7837], ["O", 0.5041, 0.3267, 0.9494], ["O", 0.5847, 0.6281, 0.6996], ["O", 0.2611, 0.469, 0.9528], ["O", 0.2445, 0.3946, 0.6856], ["O", 0.968, 0.9621, 0.8875], ["O", 0.5952, 0.9935, 0.8772], ["O", 0.6997, 0.7262, 0.503], ["O", 0.1292, 0.6302, 0.9847], ["Ho", 0.5592, 0.035, 0.6982], ["O", 0.5506, 0.4987, 0.5011], ["Ho", 0.5234, 0.5148, 0.9268], ["O", 0.1747, 0.1356, 0.7569], ["O", 0.9457, 0.7827, 0.9647], ["Ho", 0.2883, 0.78, 0.9121], ["O", 0.7745, 0.737, 0.8743], ["O", 0.2189, 0.1359, 0.6663], ["Ho", 0.7613, 0.5507, 0.8305], ["O", 0.5825, 0.6326, 0.8235], ["Ho", 0.0864, 0.1193, 0.6159], ["O", 0.3918, 0.4102, 0.7784], ["Ho", 0.6896, 0.4772, 0.7128], ["O", 0.3518, 0.9293, 0.8759], ["O", 0.2001, 0.8653, 0.6378], ["O", 0.1545, 0.4409, 0.8726], ["O", 0.463, 0.2004, 0.8188], ["O", 0.9556, 0.9704, 0.6133], ["O", 0.6182, 0.0882, 0.7627], ["O", 0.6315, 0.1368, 0.4781], ["O", 0.4172, 0.8665, 0.9597], ["O", 0.8972, 0.1652, 0.9315], ["Ho", 0.7938, 0.6813, 0.939], ["Ho", 0.1396, 0.8152, 0.5777], ["O", 0.1703, 0.2551, 0.5746], ["O", 0.4689, 0.6105, 0.6217], ["O", 0.6693, 0.464, 0.8882], ["Ho", 0.0843, 0.5455, 0.922], ["O", 0.8457, 0.0688, 0.814], ["O", 0.3082, 0.1292, 0.9323], ["O", 0.1199, 0.9068, 0.823], ["O", 0.4112, 0.167, 0.7271], ["Ho", 0.0143, 0.0159, 0.7705], ["Ho", 0.283, 0.0147, 0.7214], ["Ho", 0.0452, 0.567, 0.5491], ["O", 0.8961, 0.398, 0.8343], ["O", 0.6521, 0.3758, 0.8052], ["O", 0.5347, 0.3733, 0.6911], ["O", 0.0892, 0.1224, 0.973], ["Ho", 0.7915, 0.0582, 0.8834], ["Ho", 0.3496, 0.9859, 0.6219], ["O", 0.9709, 0.7261, 0.5773], ["Ho", 0.5305, 0.7593, 0.6552], ["Ho", 0.383, 0.2735, 0.6681], ["Ho", 0.8178, 0.902, 0.6606], ["Ho", 0.0599, 0.2348, 0.5213], ["Ho", 0.318, 0.0101, 0.5181], ["O", 0.4033, 0.3758, 0.6069], ["O", 0.1024, 0.6519, 0.7445], ["O", 0.9709, 0.24, 0.6591], ["Ho", 0.9184, 0.6929, 0.7516], ["O", 0.3932, 0.674, 0.7669], ["O", 0.7424, 0.2299, 0.8681], ["O", 0.2162, 0.1945, 0.8542], ["O", 0.121, 0.7146, 0.8911], ["O", 0.6968, 0.5642, 0.5789], ["O", 0.7763, 0.9616, 0.9495], ["Ho", 0.9749, 0.9723, 0.952], ["O", 0.8663, 0.8895, 0.4809], ["O", 0.3708, 0.3602, 0.4797], ["O", 0.7114, 0.0712, 0.6568], ["O", 0.9425, 0.6294, 0.8166], ["O", 0.2078, 0.0028, 0.5724], ["O", 0.0393, 0.3486, 0.9395], ["Ho", 0.5739, 0.7142, 0.7598], ["Ho", 0.2814, 0.2545, 0.7952], ["Ho", 0.2639, 0.3233, 0.9057], ["O", 0.7063, 0.9894, 0.5628], ["O", 0.9075, 0.8481, 0.7865], ["O", 0.6082, 0.8625, 0.8047], ["Ho", 0.8502, 0.3622, 0.9036], ["O", 0.1214, 0.6306, 0.4815], ["O", 0.2376, 0.1823, 0.4959], ["Ho", 0.5425, 0.2815, 0.7575], ["O", 0.6744, 0.2943, 0.5974], ["O", 0.932, 0.4807, 0.5896], ["O", 0.4763, 0.1205, 0.6433], ["O", 0.5964, 0.111, 0.9722], ["Ho", 0.7488, 0.9485, 0.7707], ["O", 0.6037, 0.7394, 0.9407], ["O", 0.4203, 0.9163, 0.6826], ["O", 0.6599, 0.8701, 0.7126], ["O", 0.8249, 0.3521, 0.9737], ["O", 0.262, 0.6401, 0.6821], ["O", 0.1768, 0.9381, 0.9394], ["O", 0.9537, 0.2051, 0.7507], ["Ho", 0.8564, 0.3282, 0.6096], ["Ho", 0.5918, 0.7779, 0.8676], ["Ho", 0.8368, 0.633, 0.6182], ["O", 0.4179, 0.4139, 0.8775], ["Ho", 0.8855, 0.0033, 0.5527], ["O", 0.0123, 0.0526, 0.5011], ["Ho", 0.4659, 0.019, 0.9247], ["O", 0.1498, 0.3839, 0.7672], ["O", 0.9367, 0.1817, 0.5702], ["O", 0.7685, 0.4703, 0.6536], ["Ho", 0.6154, 0.8304, 0.5565], ["Ho", 0.9765, 0.7925, 0.8517], ["O", 0.4969, 0.9395, 0.5034], ["O", 0.9086, 0.5642, 0.4991], ["Ho", 0.3011, 0.5426, 0.6287], ["O", 0.0717, 0.4117, 0.5028], ["Ho", 0.7297, 0.5255, 0.516], ["Ho", 0.8341, 0.1733, 0.6995], ["Ho", 0.1196, 0.759, 0.6843], ["Ho", 0.2664, 0.5294, 0.7383], ["Ho", 0.4007, 0.5556, 0.8275], ["Ho", 0.4909, 0.0133, 0.8131], ["O", 0.2277, 0.835, 0.5085], ["O", 0.7335, 0.2955, 0.7347], ["O", 0.8784, 0.9973, 0.719], ["O", 0.7552, 0.5989, 0.7616], ["Ho", 0.1792, 0.0212, 0.8733], ["O", 0.2263, 0.6068, 0.8124], ["Ho", 0.1092, 0.2682, 0.7127], ["Ho", 0.0736, 0.4925, 0.8164], ["O", 0.4203, 0.1268, 0.5601]]}, "definitions": "The barrier for holes is the channel's valence edge less the insulator's, and that for electrons is the insulator's conduction edge less the channel's. By our own rule, the glass's valence edge passes over one filled level for every 20 anions, which in oxides usually puts it 0.2 to 0.7 eV under the highest, and with nitrogen can put it further. Its conduction edge passes over up to as many empty levels that are spread over fewer than ten atoms.", "notes_on_the_results": {"caveats": ["The channel has next to no gap in this calculation, and any that the real one has would lower the barrier for electrons."]}, "run_times": ["r²SCAN and HSE06 on the channel's crystal in our DFT code (8 atoms): 55 s on 16 vCPUs (Intel Xeon).", "melt, quench and vibrations of the glass with PET-MAD, 6 runs (95 atoms): 888 to 1,069 s each on 4 vCPUs (Intel Xeon).", "r²SCAN relaxation of the glass in our DFT code, 6 runs (95 atoms): 86 to 418 s each on 16 vCPUs (AMD EPYC).", "levels of the glass in our DFT code, once with HSE06 and twice with dielectric-dependent PBE0, 6 runs (95 atoms): 182 to 625 s each on 16 vCPUs (AMD EPYC, Intel Xeon).", "melt and quench of the insulator on the channel with PET-MAD, 10 runs (229 atoms): 787 to 1,565 s each on 16 vCPUs (AMD EPYC, Intel Xeon).", "r²SCAN relaxation of the stack in our DFT code, 10 runs (229 atoms): 390 to 1,301 s each on 16 vCPUs (AMD EPYC, Intel Xeon)."]}